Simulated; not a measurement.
{"property": "XPS core-level shifts at a defect", "host": "Hf₀.₅Zr₀.₅O₂ in hafnia's polar orthorhombic form, with Hf and Zr in alternate (001) planes", "formula": "HfZrO4", "space_group": "Pc", "defect": "F on a site of O next to a vacancy of O", "symbol": "F_O–v_O(+1)", "charge": 1, "series": ["Core-level shifts of F in Hf₀.₅Zr₀.₅O₂ in hafnia's polar orthorhombic form, with Hf and Zr in alternate (001) planes", "Core-level shifts of the host's atoms around a guest on a site of O next to a vacancy of O in Hf₀.₅Zr₀.₅O₂ in hafnia's polar orthorhombic form, with Hf and Zr in alternate (001) planes"], "method": "Every value is calculated by DFT, and not measured, in the plane-wave PAW program VASP 6.6.1. The cell has 144 sites, on a lattice from r²SCAN in our DFT code, with one mean-value k-point, a cutoff of 410 eV and the PAW files F, Hf_sv_GW, O and Zr_sv. The start is the lowest state of this charge in an earlier search of many sites, shapes and spins, in r²SCAN and HSE06. Its relaxation is in the meta-GGA r²SCAN, as a closed shell. That state's bonds, charges and core levels are used to choose at most three atoms, within 5.5 Å of the defect. On that structure, r²SCAN, the screened hybrid HSE06 and the GGA PBEsol give each one's binding energy as the difference of two total energies (ΔSCF), without and with a whole core hole. Its electron leaves the cell, the valence electrons relax, and the atoms and the other core electrons are held. The hole has no spin, and there is no spin–orbit coupling. Such an energy holds a constant of the PAW file, so only its shift is given, from a reference in the same supercell. Our own code aligns each cell with the perfect one by its far atoms' core levels, and takes out the potential of a charged defect's images, as Kumagai and Oba's point charges (Phys. Rev. B 89, 195205) in the crystal's calculated static permittivity. Bader charges are from critic2, with the smooth valence density summed in the whole density's basins, so they can differ from all-electron ones. The warm-ups start from neutral atoms' density, which in a charged cell draws a harmless warning from VASP's mixer (BRMIX).", "definitions": "A positive shift is to a higher binding energy. It's that between two peaks of one sample, with one Fermi level, in the limit of few defects. A defect that moves the Fermi level also moves all the peaks together, which isn't counted. A charged defect's own potential is counted, with no screening by free carriers or by a nearby defect of the other sign. The initial-state part is from the Kohn–Sham core level in the ground state, and the screening part is the rest, which is negative where the electrons screen the hole better than at the reference. The final state is the one that an SCF with a closed shell reached, and there are no satellites, widths or intensities. Few atoms lie beside a dilute defect, so a shift doesn't show that its peak could be seen. A small v is a vacancy.", "lab_check": "This method missed its lab check, whose mark was a mean miss of 25%. On 36 shifts of a host's atom with one or two known bonds changed, r²SCAN's mean miss was 0.63 eV, or 56% of the measured shifts' mean size (59% in HSE06 and 52% in PBEsol). Of the 34 that were measured at 0.3 eV or more, it gave 33 the right sign and 1 almost no shift, but it gave the smaller shift of Si–H in silicon the wrong sign. All are lines of O, C, Si, Ge or As, so no metal's line was checked, and none was measured at a lone defect in a bulk crystal. They are of the same bond at a surface, at an interface or in a film, where its strain, screening and charge differ. Our shift was too large in 13 of the 14 where our defect was charged (mostly O–H), and too small in 15 of the 22 where it was neutral. On 6 shifts between two forms of a guest, mostly in heavily doped or implanted samples, r²SCAN's mean miss was 2.55 eV (89%), with every sign right. Most of that miss is from two shifts in SiO₂ between forms of opposite charge, which it made about 2.5 times too large.", "known_error": "In our tests in r²SCAN, a cell about twice as large moved 35 shifts at 16 charged defects by a mean 0.02 eV (1.5% of their mean size) and at most 0.08, and 12 shifts at 6 neutral ones by a mean 0.04 eV (6%) and at most 0.15, at a deep defect in silicon. A cutoff of 600 eV with harder PAW files for the light elements moved 20 shifts by a mean 0.01 eV (0.7%). Like atoms' core levels in the perfect cells differ by up to 0.04 eV, and mostly by under 0.01, so a shift of under 0.1 eV means little. Searching 61 defects again, with three times the random moves, found a lower state at 7 of their 183 stable charges (4%).", "notes": ["In our tests on a few gas molecules, this PAW file for Hf, with its frozen core, made Hf 4f shifts from the HfO₂ molecule's line about 0.3 eV (19%) larger than all-electron ΔSCF's in PySCF."], "lines": [{"line": "F 1s", "atom": "F1", "which": "the defect's own F", "neighbours_in_r²SCAN": "2 Hf at 2.15 to 2.28 Å, 1 Zr at 2.31 Å and 5 O at 2.49 to 2.71 Å", "Bader_charge_in_r²SCAN_e": -0.81, "against": "the line of F_O(+1) in the same crystal", "shift_eV": {"r²SCAN": -0.07, "HSE06": -0.07, "PBEsol": -0.06}, "agreement_between_methods": "The three methods agree that it's within 0.1 eV of zero. They span 0.01 eV.", "parts_in_r²SCAN_eV": {"initial_state": -0.06, "screening": -0.01}, "alignment_and_images_included_in_r²SCAN_eV": -0.05, "reference_sites_in_r²SCAN": [{"neighbours": "2 Hf at 2.14 to 2.28 Å, 1 Zr at 2.32 Å and 5 O at 2.49 to 2.73 Å", "Bader_charge_e": -0.81}]}, {"line": "Hf 4f", "atom": "Hf2", "which": "the Hf whose bonds the defect changes most, or one of several such, which is on or near a site of its own, 2.0 Å from the nearest part of the defect", "neighbours_in_r²SCAN": "5 O at 2.09 to 2.15 Å and 1 F at 2.15 Å", "Bader_charge_in_r²SCAN_e": 2.33, "against": "the line of Hf in the perfect crystal", "shift_eV": {"r²SCAN": -0.09, "HSE06": -0.1, "PBEsol": 0.0}, "agreement_between_methods": "The three methods agree that it's within 0.1 eV of zero. They span 0.10 eV.", "parts_in_r²SCAN_eV": {"initial_state": 0.3, "screening": -0.39}, "alignment_and_images_included_in_r²SCAN_eV": 0.1, "reference_sites_in_r²SCAN": [{"neighbours": "7 O at 2.04 to 2.25 Å", "Bader_charge_e": 2.66}]}, {"line": "O 1s", "atom": "O14", "which": "of the O at and around the defect, the one with the largest initial-state shift, which is on or near a site of its own, 2.7 Å from the nearest part of the defect", "neighbours_in_r²SCAN": "2 Hf at 2.11 to 2.15 Å and 2 Zr at 2.18 to 2.23 Å", "Bader_charge_in_r²SCAN_e": -1.34, "against": "the line of O on the same kind of site in the perfect crystal", "shift_eV": {"r²SCAN": 0.35, "HSE06": 0.36, "PBEsol": 0.37}, "shift_from_the_mean_line_of_all_its_sites_eV": {"r²SCAN": 0.57, "HSE06": 0.59, "PBEsol": 0.59}, "agreement_between_methods": "The three methods agree on the sign. They span 0.02 eV, or 6% of their mean size.", "parts_in_r²SCAN_eV": {"initial_state": 0.4, "screening": -0.05}, "alignment_and_images_included_in_r²SCAN_eV": 0.09, "reference_sites_in_r²SCAN": [{"is_this_atom's": true, "share": 0.25, "neighbours": "2 Hf at 2.12 to 2.24 Å and 2 Zr at 2.15 to 2.26 Å", "Bader_charge_e": -1.34, "shift_from_the_mean_eV": 0.21}, {"share": 0.25, "neighbours": "2 Hf at 2.13 to 2.25 Å and 2 Zr at 2.13 to 2.26 Å", "Bader_charge_e": -1.34, "shift_from_the_mean_eV": 0.23}, {"share": 0.25, "neighbours": "2 Hf at 2.04 to 2.13 Å and 1 Zr at 2.17 Å", "Bader_charge_e": -1.32, "shift_from_the_mean_eV": -0.22}, {"share": 0.25, "neighbours": "2 Zr at 2.04 to 2.16 Å and 1 Hf at 2.13 Å", "Bader_charge_e": -1.32, "shift_from_the_mean_eV": -0.22}]}], "structure_in_r²SCAN": {"shape": "One F lies on a 3-fold site of O, with 2 Hf at 2.15 to 2.28 Å, 1 Zr at 2.31 Å and 5 O at 2.49 to 2.71 Å. A 4-fold site of O is empty, 3.33 Å from the F. The empty site of O is of kind 1 of 4, which has 2 Hf at 2.12 to 2.24 Å and 2 Zr at 2.15 to 2.26 Å in the perfect crystal. The site of O that holds F is of kind 3 of 4, which has 2 Hf at 2.04 to 2.13 Å and 1 Zr at 2.17 Å in the perfect crystal.", "largest_force_eV_per_Å": 0.03, "triplet_above_the_closed_shell_at_this_structure_and_k_point_eV": 1.25, "nearest_and_most_shifted_atoms": {"columns": "atom, x, y and z (Å from the defect's middle), Bader charge (e), and initial-state shift (eV; F 1s, Hf 4f, O 1s and Zr 3d) from its own site in the perfect crystal, or for one of the defect's own atoms from its reference", "rows": ["F1 0.262 1.323 -0.979 -0.81 -0.06", "Hf2 1.161 -0.478 -0.221 +2.33 +0.30", "Zr3 0.812 -2.710 2.240 +2.11 -0.42", "Hf4 -1.485 -2.691 -0.267 +2.48 -0.09", "Hf5 -1.600 2.422 -0.251 +2.66 +0.27", "Zr6 -1.846 -0.299 2.280 +2.54 -0.14", "Zr7 0.831 2.424 -2.924 +2.67 +0.23", "O8 -0.426 -1.254 -1.422 -1.36 +0.40", "O9 -0.466 3.637 -1.550 -1.34 +0.25", "O10 -0.456 -1.335 3.471 -1.36 +0.20", "O11 -0.986 -3.653 1.534 -1.33 +0.24", "O12 -2.809 -1.651 0.980 -1.35 +0.19", "O13 2.815 0.661 -0.977 -1.32 +0.21", "O14 2.366 -1.724 0.986 -1.34 +0.40", "O15 -0.949 1.311 1.426 -1.33 +0.25", "O16 -2.374 0.718 -1.018 -1.32 +0.18", "O17 -2.898 3.365 1.007 -1.33 +0.30", "O18 2.378 3.359 -4.115 -1.33 +0.26"]}, "references": {"F_O(+1)": "One F lies on a 3-fold site of O, with 2 Hf at 2.14 to 2.28 Å, 1 Zr at 2.32 Å and 5 O at 2.49 to 2.73 Å. The site of O that holds F is of kind 3 of 4, which has 2 Hf at 2.04 to 2.13 Å and 1 Zr at 2.17 Å in the perfect crystal."}, "primitive_cell_Å": ["0.0000 5.0511 0.0000", "-0.0077 0.0000 5.0781", "5.2654 0.0000 -0.0080"], "supercell_matrix": [[-2, 1, -1], [1, -2, -1], [-1, -2, 1]], "nearest_image_Å": 12.5}, "run_times": ["r²SCAN relaxation in VASP, with core levels and a triplet's single point, 2 runs (143 to 144 atoms): 738 to 876 s each on 16 vCPUs (AMD EPYC, Intel Xeon).", "r²SCAN relaxation of the perfect cell in VASP, with core levels (144 atoms): 748 s on 16 vCPUs (AMD EPYC).", "r²SCAN single point in VASP, and its Bader charges in critic2, 3 runs (143 to 144 atoms): 203 to 243 s each on 16 vCPUs (AMD EPYC, Intel Xeon).", "r²SCAN single points without a core hole and with each, in VASP, from a semilocal warm-up, 4 runs (143 to 144 atoms): 438 to 1,071 s each on 16 vCPUs (AMD EPYC, Intel Xeon).", "HSE06 single point without a core hole, in VASP, from a semilocal warm-up, 3 runs (143 to 144 atoms): 1,034 to 1,362 s each on 16 vCPUs (AMD EPYC, Intel Xeon).", "HSE06 single point with a core hole, in VASP, from a semilocal warm-up, 9 runs (143 to 144 atoms): 905 to 1,691 s each on 16 vCPUs (AMD EPYC, Intel Xeon).", "PBEsol single points without a core hole and with each, in VASP, from a semilocal warm-up, 4 runs (143 to 144 atoms): 162 to 555 s each on 16 vCPUs (AMD EPYC, Intel Xeon).", "PBEsol single point without a core hole, in VASP, from a semilocal warm-up (144 atoms): 122 s on 16 vCPUs (AMD EPYC)."]}